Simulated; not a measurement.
{"formula": "BaRhO2", "space_group": "Cmcm", "property": "electric field gradients and quadrupole couplings", "method": {"name": "r²SCAN", "program": "dft", "known_error": "In our tests on 74 crystals, none a known magnet or with a U, 83 quadrupole couplings lay typically 10% from the measured ones, but small ones can be far off, and in four salts with nearly degenerate d orbitals Fe's Mössbauer splittings were mostly 1.6 to 3 times too large."}, "notes": ["The gradients are for atoms at rest. Vzz is the tensor's principal value of largest size. A coupling is the size of eQVzz/h, for the isotope's tabulated quadrupole moment Q (Stone, IAEA, INDC(NDS)-0833, 2021).", "The gradients are those of the magnetic state, whose order, uneven filling of the orbitals or slight distortion can give a site a gradient or an asymmetry that the structure's symmetry forbids. Where it makes a site's atoms differ, the largest is given. An NQR line leaves out the hyperfine field of that order, which would split it.", "The remaining notes are on the crystal's structure and ground state.", "Without a U, r²SCAN can turn an insulating oxide or halide with moments into a metal.", "r²SCAN can give a metal moments that are too large, or that the real one lacks, and can choose the wrong order."], "caution": "Some of these results are doubtful; see the notes after them.", "values": {"sites": {"Ba": {"Vzz_1e21_V_per_m2": -13.6, "asymmetry": 0.73, "isotope": "137Ba", "quadrupole_coupling_size_MHz": 77.6, "highest_NQR_line_MHz": 42.1}, "Rh": {"Vzz_1e21_V_per_m2": null}, "O": {"Vzz_1e21_V_per_m2": -8.07, "asymmetry": 0.21, "Vzz_axis": "at 85° to its shortest bond (to Rh)", "isotope": "17O", "quadrupole_coupling_size_MHz": 5.0, "highest_NQR_line_MHz": 1.49}}}, "structure": {"cell": {"a": 5.765, "b": 9.348, "c": 5.019}, "sites": [["Ba", "4c", 0, 0.3472, 0.25], ["Rh", "4a", 0, 0, 0], ["O", "8g", 0.2304, 0.0921, 0.25]], "relaxed_in": "r²SCAN", "starting_structure": "a calculated one from the Alexandria database"}, "ground_state": {"method": "r²SCAN", "program": "dft", "energy_above_hull_meV_per_atom": 7, "magnetic_order": "antiferromagnetic", "kind_of_order_is_decided_in_this_method": false}, "notes_on_the_results": {"notes": ["In 10²¹ V/m², Vzz comes out as −5.67 (asymmetry 0.38) at Rh. That isn't given as a value, since it changes much with the k-points.", "At O, a coarser mesh of k-points changes the gradient by 6%.", "By Löwdin's projections, O's p orbital along the axis of Vzz holds 1.75 electrons, and the two across it 1.58 each on average. These counts move charge from anions to cations, so they compare only between sites with like neighbours, and to about 0.03 electron. In our tests an imbalance of under 0.2 electron followed the gradient poorly.", "At Ba, a coarser mesh of k-points may change the gradient by up to a quarter, or by 0.04 × 10²¹ V/m² where it is small.", "The remaining notes are on the crystal's structure and ground state.", "The magnetic order is undecided, since the lowest states are too close to rank with confidence."]}, "run_times": {"this_property": ["r²SCAN single point with electric field gradients, 2 runs (32 atoms, spin-polarised): 79 s (96 k-points) and 2.6 min (200 k-points) on 16 vCPUs (AMD EPYC).", "r²SCAN single point (32 atoms, 288 k-points, spin-polarised): 3.6 min on 16 vCPUs (AMD EPYC).", "Together these used 2.0 vCPU-hours."]}}